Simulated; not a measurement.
{"formula": "ScRu2", "space_group": "P6_3/mmc", "property": "optical response and colour of a metal", "method": {"name": "r²SCAN", "program": "dft", "known_error": "In our tests on 21 metals, its reflectance near 633 nm missed the measured one by 4 percentage points in the median, but by 19 to 28 in copper, TiN and AuAl₂, and in an earlier test by 38 in VN."}, "notes": ["The spectrum is that of independent particles, without local fields or spin–orbit coupling. The free electrons' damping isn't calculated, but taken as 0.1 eV. The transitions between bands are smeared by 0.1 eV, and their lifetimes, which would smooth peaks and dips, are left out.", "A reflectance is a flat surface's at normal incidence, and the colour is that of its mirror reflection in daylight. They and ε are means over polarisations. The film is free-standing and has that mean ε, and the sunlight is AM1.5G. The sphere is far smaller than the wavelength, and a value for a range is a mean over photon energy.", "The lowest plasmon is taken as the first energy at which ε₁ rises through zero with an ε₂ under 2, or under 5 if that zero is sharp. The strongest peak of energy loss can lie far higher. Over 8 eV ε₁ often grazes zero, so the plasmon can be many eV wide, and another zero could have counted. Its energy hasn't been tested against measurement."], "values": {"unscreened_plasma_energy_of_free_electrons_eV": 4.06, "least_unscreened_plasma_energy_over_polarisations_eV": 3.66, "polarisation_of_plasmon_and_onset": "along c", "lowest_plasmon_eV": 9.98, "interband_onset_eV": null, "reflectance_percent": {"450 nm": 61, "550 nm": 64, "633 nm": 68, "650 nm": 69}, "permittivity_at_633_nm": {"ε1": -11, "ε2": 36}, "interband_ε2": {"0.5 eV": 73, "0.75 eV": 65, "1 eV": 50, "1.25 eV": 46, "1.5 eV": 44, "2 eV": 34, "3 eV": 22, "5 eV": 9.0}, "plasmonic_quality_−ε1/ε2_at_633_nm": 0.3, "colour_CIELAB": {"L*": 84, "a*": 1, "b*": 3, "C*": 3}, "sunlight_absorbed_by_an_opaque_piece_percent": 34, "daylight_through_a_10_nm_film_percent": 13, "width_of_hyperbolic_range_eV": 0.0, "absorption_of_a_small_sphere_in_water_um2_per_um3": {"400 to 700 nm": 9.8, "700 to 1350 nm": 3.0}, "mean_interband_ε2_from_800_to_2500_nm": 54}, "structure": {"cell": {"a": 5.096, "c": 8.607}, "sites": [["Sc", "4f", "1/3", "2/3", 0.0682], ["Ru", "2a", 0, 0, 0], ["Ru", "6h", 0.828, 0.656, 0.25]], "relaxed_in": "r²SCAN", "starting_structure": "a calculated one from the Materials Project"}, "ground_state": {"method": "r²SCAN", "program": "dft", "energy_above_hull_meV_per_atom": 0, "magnetic_order": "none"}, "notes_on_the_results": {"notes": ["The free electrons' plasma energy is 4.06 eV (3.7 across c and 4.8 along c). The plasmon is given for light polarised along c, where the crystal conducts best. That polarisation's ε₁ first rises through zero at 1.10 eV, but with an ε₂ of 39 that is too damped to count as a plasmon. The lowest zero that is sharp, or has little loss, is the plasmon at 9.98 eV.", "For light polarised along c, the ε₂ of the transitions between bands is already over 1 at 0.3 eV, the lowest energy that is looked at, so no onset is given. A clear window, in which it stays under 1 just above the plasmon, is looked for only where the plasmon lies under 5 eV.", "At 633 nm, depending on the polarisation, it reflects 70% across c and 65% along c, a contrast of 4 points by the unrounded values.", "The absorption of a small sphere of it in water has no strong, clear peak between 0.5 and 5 eV, but rises to 56 μm² per μm³ by 5 eV. The sphere's plasmon needs ε₁ near −3.5 and a small ε₂.", "From 0.85 eV to 1.10 eV, ε₁ is negative for one polarisation and positive for another, and that is the widest of several such stretches. But to count as hyperbolic it has to be larger in size than ε₂ in both, and no such range is 0.05 eV wide. Within that stretch it comes nearest at 1.02 eV, where ε is 3.3 + 57i across c and −2.3 + 39i along c."]}, "run_times": {"this_property": ["r²SCAN single point with independent-particle optics (12 atoms, 405 k-points, 119 empty bands): 24 min on 4 vCPUs (AMD EPYC)."]}}